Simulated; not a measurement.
{"formula": "Al6C3N2", "space_group": "R-3m", "property": "lattice thermal conductivity", "of": {"temperature_K": 600}, "method": {"name": "the phonons' Boltzmann equation with three-phonon, four-phonon and isotope scattering but none by electrons, and wave-like tunnelling between branches, on forces from r²SCAN", "program": "The DFT code, phono3py 4.13 and FourPhonon 1.3, with our own scripts for the force constants", "known_error": "In our test of r²SCAN near 300 K on 44 crystals that are bonded in three dimensions, it lay typically 13% above single crystals' measured values and 50% above polycrystals', and one in ten was off by a factor of 2. None of those was a metal or a magnet, or held hydrogen."}, "notes": ["The crystal is taken as perfectly ordered, and any mixing of its elements on one kind of site, as in a solid solution, would usually lower the conductivity, and greatly if their masses differ widely.", "The conductivity is a mean over directions, for the perfect lattice as it is at 0 K, whether or not that survives to this temperature.", "The force constants were fitted to the forces in 92 randomly displaced supercells, without the long-range forces of Born charges, which need a gap.", "In r²SCAN the crystal has no gap, or one of under 0.1 eV. Heat that electrons carry, which is most of a good metal's, is left out, and so is their scattering of phonons. In our test, InAs, InSb and black phosphorus, whose calculated gaps are under 0.1 eV, came within 13% of their measured conductivities. Cu, TiC and θ-TaN came within 15% of the lattice's part in published calculations that have that scattering, but W was 4 times as high. Al was about 2 to 3.5 times as high as published even without it. TiN, HfN, TaC and NbC, which were checked for their high values, were 4 to 9 times as high as published lattice parts.", "The strongest bonds set the cubic forces' share, which says little of a loosely held atom.", "The carriers' medians are weighted by the heat that each mode carries, and that of the free path needn't be the product of the other two. These medians follow whichever modes still carry the heat, so more scattering can raise them.", "Branches are counted from the lowest at each wavevector.", "The phonons' mesh has 867 wavevectors, and a listed mode's share of the heat is that of all its equivalent wavevectors together. The modes nearest Γ also stand for the longer waves that the mesh misses, so their shares, and those of the lowest frequencies, depend on the mesh.", "Tunnelling between branches is in the conductivity, and is left out of the shares of the heat and of the medians. Tunnelling isn't calculated again for any figure in grains, with one isotope or without four-phonon scattering.", "The grains' walls are taken to scatter every phonon.", "The heat capacity and the diffusivity too are the vibrations' alone.", "The supercells' electrons are smeared by 0.2 eV, which weakens any anomaly that comes from the Fermi surface.", "Wavevectors q are in the reciprocal axes of the conventional cell."], "caution": "The crystal's structure or ground state is in some doubt; see the notes after the results.", "values": {"conductivity_W_per_m_K": 17, "conductivity_by_axis_W_per_m_K": {"a": 19, "b": 19, "c": 12}, "isotopically_pure_conductivity_W_per_m_K": 17, "conductivity_in_100_nm_grains_W_per_m_K": 12, "lattice_thermal_diffusivity_mm2_per_s": 5.1, "isochoric_heat_capacity_MJ_per_m3_K": 3.26, "heat_carriers": {"median_free_path_nm": 16, "median_speed_km_per_s": 5.1, "median_lifetime_ps": 3.4, "percent_of_heat_capacity_that_carries_half_the_heat": 2.4}, "frequency_below_which_heat_is_carried_cm-1": {"50%": 173, "90%": 380}, "percent_of_heat_by_frequency_cm-1": {"0 to 50": 10, "50 to 100": 19, "100 to 150": 17, "150 to 200": 13, "200 to 250": 13, "250 to 300": 7, "300 to 350": 8, "350 to 400": 7, "400 to 450": 3, "over 450": 4}, "percent_of_heat_by_branch": {"1": 21, "2": 17, "3": 10, "4": 8, "5": 8, "6": 3, "7 to 33": 33}, "modes_that_carry_the_most_heat": [{"branch": 1, "at": "q = (1/17, 0, 0)", "equivalent_wavevectors": 6, "frequency_cm-1": 41, "speed_km_per_s": 6.0, "lifetime_ps": 50, "percent_of_heat": 4.2}, {"branch": 3, "at": "q = (1/17, 0, 0)", "equivalent_wavevectors": 6, "frequency_cm-1": 73, "speed_km_per_s": 10, "lifetime_ps": 15, "percent_of_heat": 3.7}, {"branch": 2, "at": "q = (1/17, 0, 0)", "equivalent_wavevectors": 6, "frequency_cm-1": 42, "speed_km_per_s": 5.9, "lifetime_ps": 31, "percent_of_heat": 2.6}, {"branch": 4, "at": "q = (1/17, 0, 1)", "equivalent_wavevectors": 6, "frequency_cm-1": 111, "speed_km_per_s": 8.4, "lifetime_ps": 13, "percent_of_heat": 2.3}, {"branch": 5, "at": "q = (0, 0, 1)", "equivalent_wavevectors": 2, "frequency_cm-1": 95, "speed_km_per_s": 11, "lifetime_ps": 15, "percent_of_heat": 2.1}, {"branch": 1, "at": "q = (1/17, 0, 1)", "equivalent_wavevectors": 6, "frequency_cm-1": 64, "speed_km_per_s": 5.7, "lifetime_ps": 24, "percent_of_heat": 2.0}, {"branch": 1, "at": "q = (0, 0, 1)", "equivalent_wavevectors": 2, "frequency_cm-1": 48, "speed_km_per_s": 5.6, "lifetime_ps": 44, "percent_of_heat": 1.6}, {"branch": 2, "at": "q = (0, 0, 1)", "equivalent_wavevectors": 2, "frequency_cm-1": 48, "speed_km_per_s": 5.6, "lifetime_ps": 44, "percent_of_heat": 1.6}], "heat_capacity_weighted_anharmonic_linewidth_percent_of_frequency": 1.8, "cubic_forces_at_classical_thermal_displacements_percent_of_harmonic": 19, "four_phonon_percent_of_heat_carrying_phonons_scattering": 7, "tunnelling_percent_of_conductivity": 4}, "structure": {"cell": {"a": 3.257, "c": 40.257}, "sites": [["Al", "6c", 0, 0, 0.0873], ["Al", "6c", 0, 0, 0.1893], ["Al", "6c", 0, 0, 0.3087], ["C", "3a", 0, 0, 0], ["C", "6c", 0, 0, 0.1349], ["N", "6c", 0, 0, 0.2636]], "relaxed_in": "r²SCAN", "starting_structure": "a measured one from the Crystallography Open Database"}, "ground_state": {"method": "r²SCAN", "program": "dft", "energy_above_hull_meV_per_atom": 101, "magnetic_order": "none"}, "notes_on_the_results": {"notes": ["The conductivity would be 8% higher without four-phonon scattering, and 3% lower in the relaxation-time approximation.", "Our own correction for the longest sound waves, which phono3py's mesh samples poorly, gives 10% of the conductivity.", "A separate calculation of its harmonic spectrum, by frozen waves, found no imaginary mode at its own wavevectors.", "The remaining notes are on the crystal's structure and ground state.", "The ground state's bands, in r²SCAN, touch or overlap only slightly, and that functional can close a real gap."]}, "run_times": {"this_property": ["Drawing of randomly displaced supercells: 1 s on 4 vCPUs (AMD EPYC).", "r²SCAN single point, 96 runs: from 6 s (33 atoms, 50 k-points) to 26 s (55 atoms, 72 k-points) on 16 vCPUs (AMD EPYC), summing to 18 min.", "phono3py and FourPhonon, phonon Boltzmann transport with three-phonon scattering and randomly sampled four-phonon processes, after a fit of force constants to given forces (11 atoms, 867 three-phonon q-points): 3.0 min on 16 vCPUs (AMD EPYC).", "Together these used 5.6 vCPU-hours."]}}